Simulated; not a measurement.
{"formula": "CuIn4SbS8", "space_group": "R3m", "property": "Bader charges", "method": {"name": "r²SCAN, with Bader's analysis of the density", "program": "our DFT code", "known_error": "In our tests on over 100 crystals, our DFT code's and VASP's mean charges of an element differed by 0.01 e in the median, and by about 0.3 e at most, in perchlorates, where our DFT code's match a calculation with all the electrons."}, "notes": ["A Bader charge is not an oxidation state: in a salt it's usually smaller, and in an alloy it also counts how the atoms share the space.", "Our own script averages the atoms' charges, and gives any maximum of the density on a bond between two like atoms of a non-metal or metalloid to those atoms.", "Electrons between the atoms, as in an electride, count as an atom's unless the density has a maximum there.", "The values leave out spin–orbit coupling.", "The remaining notes are on the crystal's structure and ground state.", "r²SCAN puts Cu's and Ag's filled d levels too high, so such a compound's gap is typically 0.6 to 1.1 eV too narrow, and can close."], "structure": {"cell": {"a": 7.677, "c": 18.635}, "sites": [["Cu", "3a", 0, 0, 0], ["In", "3a", 0, 0, 0.2478], ["In", "9b", 0.1744, 0.8256, 0.4564], ["Sb", "3a", 0, 0, 0.6308], ["S", "3a", 0, 0, 0.3829], ["S", "3a", 0, 0, 0.8722], ["S", "9b", 0.1666, 0.8334, 0.7108], ["S", "9b", 0.1738, 0.8262, 0.201]], "relaxed_in": "r²SCAN", "starting_structure": "a calculated one from the Alexandria database"}, "values": {"mean_charges_e": {"Cu": 0.6, "In": 1.43, "Sb": 1.31, "S": -0.95}, "mean_basin_volumes_Å3": {"Cu": 15.6, "In": 16.2, "Sb": 19.3, "S": 27.1}}, "ground_state": {"method": "r²SCAN", "program": "our DFT code", "energy_above_hull_meV_per_atom": 39, "magnetic_order": "none"}, "run_times": {"this_property": ["Our DFT code, r²SCAN single point with Bader charges (14 atoms, 7×7×7 k-mesh): 14 s on 16 vCPUs (AMD EPYC)."]}}